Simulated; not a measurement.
{"formula": "BaIr2Ga2", "space_group": "Fddd", "property": "Mössbauer parameters", "of": {"nucleus": "193Ir"}, "method": {"name": "r²SCAN", "program": "dft", "known_error": "These runs use's own PAW data, which differ from the ground state's."}, "notes": ["Spin–orbit coupling is left out, which can move the gradients at and beside Ir. In our tests it moved some heavy elements' by next to nothing, and Bi's in Bi₂Se₃ by over half."], "caution": "The crystal's structure or ground state is in some doubt; see the notes after the results.", "values": {"sites": {"Ir": {"isomer_shift_mm_per_s": 0.02, "quadrupole_splitting_mm_per_s": 4.8, "Vzz_1e21_V_per_m2": 31.1, "asymmetry": 0.06, "Vzz_axis": "at 67° to its shortest bond (to Ga)"}}}, "structure": {"origin_choice": 2, "cell": {"a": 6.054, "b": 10.616, "c": 13.436}, "sites": [["Ba", "8a", 0.125, 0.125, 0.125], ["Ir", "16g", 0.125, 0.125, 0.5048], ["Ga", "16f", 0.125, 0.4474, 0.125]], "relaxed_in": "r²SCAN", "starting_structure": "a calculated one from the Open Quantum Materials Database"}, "ground_state": {"method": "r²SCAN", "program": "dft", "energy_above_hull_meV_per_atom": 0, "magnetic_order": "none"}, "notes_on_the_results": {"notes": ["The parameters are for atoms at rest. Velocities are for the γ ray of 73 keV. The splitting has the sign of eQVzz, for the ground level's tabulated quadrupole moment Q of +751 mb (Stone, IAEA, INDC(NDS)-0833, 2021).", "By Löwdin's projections in the DFT code, Ir's d orbitals hold 8.17 electrons, and dxy + dx²−y² − (dxz + dyz)/2 − dz² is −0.27, with z along the axis of Vzz. These counts move charge from anions to cations, so they compare only between sites with like neighbours, and to about 0.03 electron. A positive imbalance makes Vzz more positive, but uneven p orbitals, which aren't counted, often outweigh it.", "The isomer shift is against Ir metal, from the density at the nucleus by a straight line that is fitted to the measured shifts of 7 sites. So few sites make the known error itself unsure, and five of them are complex ions, which we calculated in salts of our own choice.", "The remaining notes are on the crystal's structure and ground state.", "The ground state's bands, in r²SCAN, touch or overlap only slightly, and that functional can close a real gap."]}, "run_times": {"this_property": ["r²SCAN single point with electric field gradients (10 atoms, 1,920 k-points): 2.0 min on 4 vCPUs (Intel Xeon).", "r²SCAN single point with electric field gradients on a coarser k-mesh as a check (10 atoms, 864 k-points): 42 s on 4 vCPUs (Intel Xeon).", "r²SCAN single point (10 atoms, 8×8×8 k-mesh): 14 s on 16 vCPUs (AMD EPYC).", "Together these used 15 vCPU-minutes."]}}